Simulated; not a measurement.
{"formula": "Ce(HCO2)3", "space_group": "R3m", "property": "surface energy and band edges", "of": {"face": "(1 1 -2 0)", "termination": "O, with H at 0.43 Å, C at 0.73 Å and O at 1.82 Å beneath it as cut"}, "method": {"name": "r²SCAN+U (U = 1 eV on Ce) on a slab, with HSE06 for the band edges that are marked so", "program": "dft", "known_error": "Magnets with a gap are untested, and on ten faces of other crystals ionisation energies were on average 0.8 eV too low in r²SCAN and 0.4 eV off in HSE06, and up to 1.7 and 1.1 too low. No slab in those tests had a U."}, "notes": ["The slab was started in the crystal's magnetic order, and no other was tried at the face.", "The moments are sizes, for each element's outermost atoms, however deep those lie. Each is within a sphere whose radius is about 0.4 of its atom's shortest bond, so a change in that bond at the face changes the value by that alone.", "The cut isn't flat, but goes round some atoms.", "The cut breaks 7.9 Ce–O (2.49 Å) bonds per nm², for the two new faces together.", "The slab is bare and stoichiometric. A learned potential (PET-OMat) chose its cut and starting positions, from which r²SCAN+U relaxed it, with its middle held. A reconstruction may have been missed.", "The remaining notes are on the crystal's structure and ground state.", "In our tests on UO₂, CeO₂ and CeF₃, the gap in r²SCAN+U was about 1 to 3 eV too narrow (against the measured gaps in Chen and Kaltsoyannis, J. Phys. Chem. C 126, 11426, 2022; Lukens et al., Chemical Science, 2023; and Itoh et al., Journal of Luminescence, 2009).", "r²SCAN+U can choose the wrong magnetic order, or give one to a crystal that really has none."], "caution": "Some of these results are doubtful; see the notes after them.", "values": {"surface_energy_J_per_m2": 0.26, "ionisation_energy_eV": 4.87, "electron_affinity_eV": 2.94, "ionisation_energy_hse06_eV": 6.14, "electron_affinity_hse06_eV": 1.81, "gap_at_face_eV": 1.93, "tensile_surface_stress_averaged_over_directions_N_per_m": 0.2, "outer_atoms_move_out_from_slab_middle_A": {"O": -0.81}, "moment_within_spheres_of_topmost_atoms_μB": {"Ce": 0.95}, "their_moment_within_spheres_in_the_crystal_μB": {"Ce": 0.96}}, "structure": {"cell": {"a": 10.676, "c": 4.128}, "sites": [["Ce", "3a", 0, 0, 0], ["H", "9b", 0.1617, 0.8383, 0.461], ["C", "9b", 0.1804, 0.8196, 0.2085], ["O", "9b", 0.1345, 0.8655, 0.9859], ["O", "9b", 0.2482, 0.7518, 0.1637]], "relaxed_in": "r²SCAN+U (U = 1 eV on Ce)", "starting_structure": "a measured one from the Crystallography Open Database", "slab": {"atoms": 39, "thickness_A": 16.0, "surface_cell": {"a": 4.13, "b": 6.32, "gamma": 77.4}}}, "ground_state": {"method": "r²SCAN+U", "program": "dft", "energy_above_hull_meV_per_atom": 121, "magnetic_order": "ferromagnetic", "kind_of_order_is_decided_in_this_method": false}, "notes_on_the_results": {"notes": ["Relaxing moves O atoms by up to 2.6 Å, so the values are of a face that has rearranged, and may no longer end as it was cut.", "In HSE06 the crystal and the slab may have their open shells in different states, so its band edges are less sure.", "In the slab's middle, the orbitals that have a U started from the crystal's own filling. Near its faces they went on from a thinner slab's, which had started from that too. The free atoms were slightly shaken. Some or all of the outer Ce ions ended in another filling than the crystal's. The outer ions' other fillings weren't searched, and one may lie lower.", "The remaining notes are on the crystal's structure and ground state.", "The magnetic order is undecided, since the lowest states are too close to rank with confidence.", "The gap depends on the order: in r²SCAN+U and on the same k-points, another state, with opposed spins and no net moment, has a gap that is 0.07 eV wider."]}, "run_times": {"this_property": ["The learned potential PET-OMat, first guess at the structure, which DFT may not use (13 atoms): 10 s on 4 vCPUs (AMD EPYC).", "The learned potential PET-OMat, screening and relaxations of candidate slabs, 4 runs (at most 96 atoms): from 98 s (1 face) to 6.9 min (12 faces) on 16 vCPUs, summing to 15 min.", "r²SCAN+U relaxation in a fixed cell, 3 runs (spin-polarised): from 84 s (13 atoms, 100 k-points, 9 steps) to 5.4 min (26 atoms, 12 k-points, cell with vacuum, 12 steps) on 16 vCPUs (AMD EPYC), summing to 9.8 min.", "r²SCAN+U single point, 4 runs (spin-polarised): from 86 s (26 atoms, 6 k-points, cell with vacuum) to 2.7 min (13 atoms, 108 k-points) on 4 vCPUs (Intel Xeon), summing to 8.4 min.", "r²SCAN+U single point, 4 runs (spin-polarised, cell with vacuum): from 60 s (39 atoms, 20 k-points) to 29 min (78 atoms, 12 k-points) on 16 vCPUs, summing to 55 min.", "r²SCAN+U single point with band energies (39 atoms, 20 k-points, bands at 35 k-points, spin-polarised, cell with vacuum): 1.7 min on 16 vCPUs (AMD EPYC).", "r²SCAN+U single point with band energies (13 atoms, 54 k-points, bands at 1 k-point, spin-polarised): 49 s on 4 vCPUs (Intel Xeon).", "HSE06 single point with band energies (13 atoms, 54 k-points, bands at 2 k-points, spin-polarised): 42 s on 16 vCPUs (AMD EPYC).", "HSE06 single point (26 atoms, 6 k-points, spin-polarised, cell with vacuum): 7.8 min on 16 vCPUs (AMD EPYC).", "r²SCAN+U single point, with its SCF unconverged (117 atoms, 9 k-points, spin-polarised, cell with vacuum): 94 min on 16 vCPUs (Intel Xeon).", "r²SCAN+U single point, unfinished (117 atoms, 9 k-points, spin-polarised, cell with vacuum): 5.0 h on 32 vCPUs (Intel Xeon).", "Together these used 210 vCPU-hours.", "These runs were for 4 cuts of its faces together."]}}